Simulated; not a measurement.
{"formula": "Ti3Co2Ir", "space_group": "P4/mmm", "property": "magnetocrystalline anisotropy and orbital moments", "method": {"name": "r²SCAN with spin–orbit coupling, in the projected form, by second variation, summed by tetrahedra", "program": "dft", "known_error": "On 20 ferromagnetic metals in our tests, given their measured structures and orders, it had the measured easy direction for 16 and the anisotropy constant within a factor of two for 10, but another order can reverse its sign. r²SCAN has no unique form for spins that can tilt. On 60 random magnets with small cells, in the DFT code but with smearing, older PAW data and coarser k-meshes, the spin–orbit part in its multicollinear form, which we trust less, differed from the projected form's by a median of 21%, and had the other sign for 6. In the projected form, second variation came within 10% of self-consistent runs for 56 of the 58 of those that had both."}, "notes": ["With so heavy an element, second variation can be a third off a self-consistent result.", "The anisotropy is for 0 K, and includes the dipolar energy. We haven't tested the orbital moments against measurements.", "An element's sites are numbered as they come in the structure.", "The remaining notes are on the crystal's structure and ground state.", "r²SCAN puts the magnetic metals Cr, Fe and Co too low in energy beside many of their compounds, so one that has been made can seem unstable, most of all where that element is among its competing phases.", "r²SCAN can give a metal moments that are too large, or that the real one lacks, and can choose the wrong order."], "caution": "The crystal's structure or ground state is in some doubt; see the notes after the results.", "values": {"anisotropy_constant_MJ_per_m3": -0.29, "anisotropy_energy_meV_per_magnetic_atom": -0.075, "easy_plane_at_right_angles_to": "c", "direction_is_clear_of_the_k_point_error": true, "field_that_turns_it_out_of_the_plane_T": 2.0, "spin_magnetisation_T": 0.35, "orbital_moments_μB": {"spins along c": {"Ti1": -0.006, "Ti2": 0.0, "Co": 0.046, "Ir": -0.005}, "spins along a": {"Ti1": -0.012, "Ti2": -0.008, "Co": 0.043, "Ir": 0.009}}}, "structure": {"cell": {"a": 3.017, "c": 9.143}, "sites": [["Ti", "1a", 0, 0, 0], ["Ti", "2g", 0, 0, 0.3223], ["Co", "2h", 0.5, 0.5, 0.165], ["Ir", "1d", 0.5, 0.5, 0.5]], "relaxed_in": "r²SCAN", "starting_structure": "a calculated one from the Alexandria database"}, "ground_state": {"method": "r²SCAN", "program": "dft", "energy_above_hull_meV_per_atom": 24, "magnetic_order": "ferromagnetic", "kind_of_order_is_decided_in_this_method": false}, "notes_on_the_results": {"notes": ["Spin–orbit coupling is added to the collinear state by second variation. In r²SCAN the spin moments within atomic spheres are Ti1 −0.21, Co 1.52, Ir 0.06 μB.", "The spins lie in the plane at right angles to c. Along c they cost 0.075 meV per magnetic atom more, so K = −0.288 MJ/m³, to within about 0.064 from the k-points and how they are summed.", "In meV per magnetic atom, the energy along a less that along c is made of −0.0346 from spin–orbit coupling in second variation with smearing, −0.0331 from removing the smearing and −0.0070 from the dipolar fields between the atoms (without a sample's shape). Half the change in each element's spin–orbit energy is Ti +0.0057, Co +0.0068, Ir −0.0489. That splits what two elements cause together equally between them, and would add up to the first part if second order were exact. The shares leave out what removing the smearing adds, so they are at best a rough guide to which element causes the anisotropy.", "Orbital moments are means over a site's atoms, projected on orthogonalised (Löwdin) atomic orbitals, in second variation, and positive where parallel to the atom's spin.", "As a magnet it has no easy axis, and so no magnetic hardness.", "The dipolar part is summed over the spin density of the run without spin–orbit coupling. It leaves out each atom's field on itself, taking an atom to be all the points that lie nearest to it.", "In its projected form, r²SCAN sees the spin density only along the direction that is being tested, so a tilt of the spins away from that direction has no exchange field.", "The finest k-mesh has 11,664 points. The directions' energies are summed on it by tetrahedra, which have no smearing but converge more slowly with the k-mesh. The density, the spin and orbital moments and the elements' shares have a Gaussian smearing of 0.1 eV. The PAW data and the cutoff, of 627 eV, are the defaults of the DFT code.", "The remaining notes are on the crystal's structure and ground state.", "The magnetic order is undecided, since the lowest states are too close to rank with confidence."]}, "run_times": {"this_property": ["r²SCAN single point (6 atoms, 432 k-points, spin-polarised): 14 s on 4 vCPUs (Intel Xeon).", "NumPy and SciPy, dipolar sum over the spin density: 4 s on 4 vCPUs (Intel Xeon).", "r²SCAN single point with force-theorem magnetic anisotropy, continued from the converged state, 2 runs (6 atoms, 432 k-points, spin-polarised): 1.8 min (3,456-point k-mesh for the non-self-consistent bands) and 3.5 min (11,664-point k-mesh for the non-self-consistent bands) on 4 vCPUs (Intel Xeon).", "Together these used 22 vCPU-minutes."]}}